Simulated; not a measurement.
{"formula": "(XeF2)(N2O4)", "space_group": "P-1", "property": "band gap", "method": {"name": "HSE06, without phonons or spin–orbit coupling, but for the values that name the coupling", "program": "dft", "known_error": ""}, "notes": ["The change that spin–orbit coupling makes to the gap is from HSE06 made self-consistent with it.", "Coordinates of k are in the reciprocal axes of the conventional cell."], "structure": {"cell": {"a": 4.544, "b": 5.008, "c": 6.187, "alpha": 79.25, "beta": 88.39, "gamma": 80.56}, "sites": [["Xe", "1a", 0, 0, 0], ["N", "2i", 0.4984, 0.6373, 0.5727], ["O", "2i", 0.2829, 0.8082, 0.5347], ["O", "2i", 0.2885, 0.3907, 0.314], ["F", "2i", 0.2964, 0.233, 0.8536]], "relaxed_in": "r²SCAN+rVV10", "starting_structure": "a measured one from the Crystallography Open Database"}, "values": {"band_gap_eV": 3.98, "gap_type": "indirect", "valence_top_at": "zone-boundary point k = (0, 0.5, 0)", "conduction_bottom_at": "zone-boundary point k = (0.5, 0.5, 0)", "least_direct_gap_eV": 4.16, "least_direct_gap_at": "zone-boundary point k = (0.5, 0.5, 0)", "band_gap_with_spin_orbit_eV": 3.99, "least_direct_gap_with_spin_orbit_eV": 4.18}, "ground_state": {"method": "r²SCAN+rVV10", "program": "dft", "energy_above_hull_meV_per_atom": 106, "band_gap_eV": 2.77, "band_gap_with_spin_orbit_eV": 2.78, "magnetic_order": "none"}, "run_times": {"this_property": ["HSE06 single point with band energies, 2 runs (9 atoms): 11 s (75 k-points, bands at 6 k-points) and 20 s (36 k-points, bands at 1 k-point) on 16 vCPUs.", "HSE06+SOC single point with band energies (9 atoms, 36 k-points, bands at 1 k-point): 36 s on 16 vCPUs (Intel Xeon Platinum 8488C).", "Together these used 18 vCPU-minutes."]}}